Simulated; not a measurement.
{"formula": "Cs2CuMnBr6", "space_group": "P4/nmm", "property": "refractive index and optical absorption", "method": {"name": "r²SCAN+U+rVV10 by independent particles, moved to HSE06's gap, without excitons, local fields, phonons or spin–orbit coupling", "program": "dft", "known_error": "We have no test on magnets, and in our tests on 54 other crystals with direct gaps over 1.2 eV, it missed the refractive index measured below the gap by 3% on average."}, "notes": ["HSE06 can hold up moments and open a false gap in a compound that is really a metal, as many with one d electron or a mixed valence are.", "The onsets share the error of HSE06's gap. In our tests on 44 magnetic insulators of 3d metals, HSE06 missed the measured gap, mostly an edge of absorption, by 0.7 eV on average, and was usually too wide.", "Coordinates of k are in the reciprocal axes of the conventional cell.", "The remaining notes are on the crystal's structure and ground state.", "r²SCAN binds monovalent Cu in halides too weakly against divalent Cu and the metal, by 0.3 to 0.5 eV for each Cu atom in our tests against measurement. So it makes the real CuCl, CuBr and CuI unstable, and halides with less Cu too stable.", "r²SCAN+U+rVV10 can choose the wrong magnetic order, or give one to a crystal that really has none."], "caution": "Some of these results are doubtful; see the notes after them.", "structure": {"origin_choice": 2, "cell": {"a": 7.369, "c": 11.035}, "sites": [["Cs", "2a", 0.75, 0.25, 0], ["Cs", "2b", 0.75, 0.25, 0.5], ["Cu", "2c", 0.25, 0.25, 0.2487], ["Mn", "2c", 0.25, 0.25, 0.7503], ["Br", "2c", 0.25, 0.25, 0.5213], ["Br", "2c", 0.25, 0.25, 0.9793], ["Br", "8j", 0.013, 0.013, 0.2499]], "relaxed_in": "r²SCAN+U+rVV10 (U = 1.7 eV on Mn)", "starting_structure": "a calculated one from the Alexandria database"}, "values": {"refractive_index_at_long_wavelengths": 2.41, "electronic_permittivity": 5.81, "refractive_index_at_589_nm": 1.38, "refractive_index_at_589_nm_by_polarisation": {"across c": 1.27, "along c": 1.61}, "birefringence_at_long_wavelengths": 0.472, "birefringence_at_589_nm": 0.34, "abbe_number": null, "onset_of_direct_absorption_at_1_per_μm_eV": 1.33, "onset_above_band_gap_eV": 0.17, "onset_of_direct_absorption_at_10_per_μm_eV": 1.43, "direct_absorption_at_589_nm_per_μm": 26, "efficiency_of_an_ideal_solar_cell_0.5_μm_thick_by_direct_absorption_percent": 27.9}, "ground_state": {"method": "r²SCAN+U+rVV10", "program": "dft", "energy_above_hull_meV_per_atom": 21, "magnetic_order": "ferrimagnetic"}, "notes_on_the_results": {"notes": ["Every transition is moved up by 0.85 eV, which makes the least direct gap 1.33 eV, as in HSE06. The band gap in HSE06 is 1.16 eV, and without phonons nothing is absorbed between the two. The calculated cell is nearly 2 copies of a smaller one, whose bands it folds together, so the least direct gap here may be an indirect gap of that smaller cell.", "The transition across r²SCAN+U+rVV10's least direct gap, at a point near k = (0.43, 0, 0) in this cell's folded zone, is weak: its Kane energy 2|p|²/m is 0.99 eV, as a mean over polarisations (1.5 across c and 0.00 along c). That is summed over the 2 transitions within about 0.03 eV of the lowest. The first transition at that point whose mean Kane energy is 1 eV or more lies 1.93 eV higher. But absorption is strong just above that gap, so the transition across the least direct gap doesn't describe the edge.", "Some polarisation reaches 1 per μm at 1.33 eV, and at 1.57 eV all of them do, a spread of 0.23 eV. By axis, it is first reached at 1.33 eV across c and 1.57 eV along c.", "Up to 8 eV, the mean ε₂, smoothed by 0.1 eV, has peaks of 8.0 at 1.8 eV, 1.3 at 3.3 eV and 2.2 at 5.5 eV.", "Light of 589 nm lies above the direct gap, so the index there is the real part of a complex one, which we haven't tested and which can change fast with the wavelength. The mean index doesn't rise from 656 nm to 486, where it is 2.21 and 1.22, so it has no Abbe number.", "Sunlight (AM1.5G) offers 42.0 mA/cm² above the band gap of 1.16 eV, of which a film 500 nm thick on a mirror, with no reflection at its front, absorbs 35.2 by direct transitions. With only the radiative loss of a perfect absorber with that gap, a film's efficiency would be 27.9%. That is as uncertain as the absorption near the edge.", "The shift exceeds the gap that it corrects, so the strength of the absorption near the edge is uncertain. Where that absorption is strong, the index is uncertain too, even at long wavelengths. In a magnet one shift for all transitions is crude, and those within an ion's own shell, which colour many such crystals, are missing.", "The remaining notes are on the crystal's structure and ground state.", "The crystal's structure is within 0.1 Å of space group I4/mmm.", "The crystal's relaxation began in space group I4/mmm with 10 atoms in the primitive cell, and didn't keep that symmetry.", "The gap depends on the magnetic order: on the k-points of the final runs in r²SCAN+U+rVV10, an order with opposed spins at +9.1 meV per Mn has a gap about 0.5 eV wider than the given order's.", "The crystal has moments on Cu, which has no U, and in our tests on such compounds so narrow a gap in r²SCAN+U+rVV10 was typically a seventh of HSE06's."]}, "run_times": {"this_property": ["HSE06 single point with band energies (20 atoms, 16 k-points, bands at 4 k-points, spin-polarised): 61 s on 32 vCPUs (Intel Xeon).", "r²SCAN+U+rVV10 single point with independent-particle optics (20 atoms, 72 k-points, 36-point k-mesh for the optics, 213 bands, k·p interpolation between the k-points, spin-polarised): 53 s on 16 vCPUs (Intel Xeon).", "r²SCAN+U+rVV10 single point with independent-particle optics (20 atoms, 72 k-points, 1 k-point for the optics, 36 empty bands, spin-polarised): 83 s on 16 vCPUs (Intel Xeon).", "Together these used 69 vCPU-minutes."]}}